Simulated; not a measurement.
{"material": "amorphous Mg₂Y₂O₅ on InGaAs₂", "family": "amorphous insulators on silicon, germanium and other cubic channels", "design": {"channel": "InGaAs2", "host": "Y", "guest": "Mg", "share": 0.5, "nitrogen": 0}, "what": "one periodic stack of amorphous Mg₂Y₂O₅ and InGaAs₂(001), with two interfaces", "formula": "Ga24In24Mg34Y34As40O97", "method": "A stack is periodic, with two abrupt interfaces on InGaAs₂(001), and has no native oxide, interlayer, hydrogen or fixed charge. Both of the channel's faces end in Ga and In. The insulator has just enough extra anions to take the electrons of the faces' cut bonds. The channel is an unstrained, ordered cell of eight atoms, and not a random alloy. The insulator was melted and quenched between the faces by the learned potential PET-MAD, with every mass set to 25 u, under restraints that keep the channel whole, its back bonds free of anions, the anions apart and the film unpolarised. Then r²SCAN relaxed it for up to about eight steps at one k-point, with the channel's inner planes held, and lined up the two sides by the potentials at their atoms. The insulator's edges are medians over 6 cells of the glass alone, which PET-MAD quenched and r²SCAN relaxed. They are from PBE0 with 1/ε∞ of exact exchange, in one snapshot of PET-MAD's zero-point and 300 K vibrations. The channel's edges are HSE06's at r²SCAN's lattice, with the valence edge raised as spin–orbit coupling raises r²SCAN's. The code is our DFT code, but for the channel's lattice and spin–orbit shift and the glass's ε∞, which are VASP's.", "check_against_measurements": {"summary": "This method failed its check, against internal photoemission from one group on 12 channels and photoemission from seven groups on silicon. Between channels, a change in the insulator's conduction edge over the channel's valence edge was 0.68 eV off (root mean square), where 0.5 was allowed and predicting no change gives 0.70. A change of insulator was 0.69 eV off for electrons, against 0.64, and 0.87 for holes, against 0.92. Without silica, both were about twice as far off as predicting no change. Against internal photoemission, the conduction edges of insulators other than silica lay 0.5 eV too low on silicon, on average, and 0.5 eV too high on germanium. Barriers for holes were 0.7 eV too high on average, and Al₂O₃'s and HfO₂'s on silicon 0.9 to 2.3 eV too high. Nine of the alloy channels weren't compared, SiGe among them. The channel's gap, which the barrier for electrons subtracts, is unchecked, as are the density, the permittivity and the bonds.", "properties": {}}, "caveats": ["The potential feels no long-range field, and it sets where the ions near the interface end up, and so the interface's dipole. Melting eight pairs again in r²SCAN moved their mean barriers by up to 0.7 eV, and the standard errors leave that out.", "A stack has a gap if r²SCAN gives it over 0.3 eV at its one k-point. The others are averaged in, and the mean is unsound if they are the majority.", "By our own rule, a cell is partly crystallised if its cations' strongest Bragg peak is over half a perfect crystal's. Glassy ones have 0.15 to 0.4 of it, and some lie between.", "The hybrid's gaps of these glasses can miss those of real films by about 2 eV either way. Silica's is 9.9 eV against a measured 8.9 (Afanas'ev and Stesmans, 2000)."], "this_stack": {"electron_barrier_ev": 2.69, "hole_barrier_ev": 2.46, "r2scan_gap_at_one_k_point_ev": 1.467}, "mean_of_all_stacks": {"electron_barrier_ev": 2.428, "hole_barrier_ev": 2.721, "percent_with_a_gap": 100.0}, "partly_crystallised": false, "strongest_bragg_peak_of_the_cations": 0.211, "mean_atom_of_the_channel_faces": {"bonds_to_insulator_anions": 2.125, "bonds_to_insulator_cations": 0.25, "bonds_along_the_face": 0.0, "share_with_under_four_bonds": 0.0}, "largest_force_left_ev_angstrom": 0.071, "quench_ps": 13.8, "structure_from_learned_potential": {"lattice_angstrom": [[11.782, 0.0, 0.0], [0.0, 11.782, 0.0], [0.0, 0.0, 33.168]], "sites_fractional": [["Ga", 0.0146, 0.0261, 0.4409], ["In", 0.2087, 0.2338, 0.4435], ["Ga", 0.0279, 0.5387, 0.4507], ["In", 0.2507, 0.7377, 0.4563], ["Ga", 0.5004, 0.0248, 0.4519], ["In", 0.7271, 0.2218, 0.4476], ["Ga", 0.5145, 0.511, 0.439], ["In", 0.7329, 0.7389, 0.4309], ["As", 0.0997, 0.3834, 0.4024], ["As", 0.3796, 0.1343, 0.4036], ["As", 0.1258, 0.8745, 0.405], ["As", 0.3757, 0.6257, 0.3999], ["As", 0.6165, 0.3646, 0.4011], ["As", 0.8794, 0.1299, 0.3987], ["As", 0.5947, 0.8851, 0.4004], ["As", 0.9013, 0.6331, 0.3992], ["Ga", 0.9958, 0.2537, 0.3549], ["In", 0.2536, 0.999, 0.3569], ["Ga", 0.0094, 0.7596, 0.3551], ["In", 0.2463, 0.4975, 0.3561], ["Ga", 0.4973, 0.2491, 0.3553], ["In", 0.745, 0.9973, 0.3556], ["Ga", 0.4932, 0.7475, 0.3555], ["In", 0.7549, 0.4992, 0.3572], ["As", 0.1151, 0.125, 0.3108], ["As", 0.385, 0.375, 0.3108], ["As", 0.1151, 0.625, 0.3108], ["As", 0.385, 0.875, 0.3108], ["As", 0.6151, 0.125, 0.3108], ["As", 0.885, 0.375, 0.3108], ["As", 0.6151, 0.625, 0.3108], ["As", 0.885, 0.875, 0.3108], ["Ga", 0.0, 0.0, 0.2664], ["In", 0.25, 0.25, 0.2664], ["Ga", 0.0, 0.5, 0.2664], ["In", 0.25, 0.75, 0.2664], ["Ga", 0.5, 0.0, 0.2664], ["In", 0.75, 0.25, 0.2664], ["Ga", 0.5, 0.5, 0.2664], ["In", 0.75, 0.75, 0.2664], ["As", 0.1151, 0.375, 0.222], ["As", 0.385, 0.125, 0.222], ["As", 0.1151, 0.875, 0.222], ["As", 0.385, 0.625, 0.222], ["As", 0.6151, 0.375, 0.222], ["As", 0.885, 0.125, 0.222], ["As", 0.6151, 0.875, 0.222], ["As", 0.885, 0.625, 0.222], ["Ga", 0.0, 0.25, 0.1776], ["In", 0.25, 0.0, 0.1776], ["Ga", 0.0, 0.75, 0.1776], ["In", 0.25, 0.5, 0.1776], ["Ga", 0.5, 0.25, 0.1776], ["In", 0.75, 0.0, 0.1776], ["Ga", 0.5, 0.75, 0.1776], ["In", 0.75, 0.5, 0.1776], ["As", 0.1151, 0.125, 0.1332], ["As", 0.385, 0.375, 0.1332], ["As", 0.1151, 0.625, 0.1332], ["As", 0.385, 0.875, 0.1332], ["As", 0.6151, 0.125, 0.1332], ["As", 0.885, 0.375, 0.1332], ["As", 0.6151, 0.625, 0.1332], ["As", 0.885, 0.875, 0.1332], ["Ga", 0.9929, 0.0085, 0.087], ["In", 0.2447, 0.2518, 0.0874], ["Ga", 0.0096, 0.4964, 0.0882], ["In", 0.2586, 0.7398, 0.0877], ["Ga", 0.4991, 0.0066, 0.0909], ["In", 0.759, 0.2358, 0.0873], ["Ga", 0.4991, 0.5023, 0.0898], ["In", 0.7559, 0.7471, 0.0888], ["As", 0.1138, 0.3726, 0.0373], ["As", 0.3879, 0.1302, 0.0442], ["As", 0.109, 0.8688, 0.0474], ["As", 0.4067, 0.6309, 0.0397], ["As", 0.6159, 0.3712, 0.0498], ["As", 0.8824, 0.1223, 0.0339], ["As", 0.6368, 0.9018, 0.0504], ["As", 0.9078, 0.6328, 0.0449], ["Ga", 0.9699, 0.2751, 0.9872], ["In", 0.2622, 0.9754, 0.0101], ["Ga", 0.0005, 0.7707, 0.9948], ["In", 0.2765, 0.4852, 0.9999], ["Ga", 0.4959, 0.2744, 0.0004], ["In", 0.7574, 0.9762, 0.9841], ["Ga", 0.5283, 0.8037, 0.0014], ["In", 0.7705, 0.4898, 0.0156], ["O", 0.9845, 0.3145, 0.5467], ["Mg", 0.374, 0.0729, 0.8617], ["Y", 0.0987, 0.6372, 0.5462], ["O", 0.4115, 0.4066, 0.8678], ["O", 0.0184, 0.9895, 0.8981], ["Y", 0.8044, 0.6773, 0.8494], ["Mg", 0.3775, 0.1784, 0.5183], ["O", 0.2496, 0.1212, 0.7449], ["O", 0.7605, 0.1853, 0.7017], ["O", 0.8613, 0.551, 0.7155], ["O", 0.2111, 0.0604, 0.866], ["O", 0.4175, 0.1232, 0.6448], ["O", 0.8098, 0.3135, 0.7701], ["Mg", 0.7636, 0.9544, 0.489], ["Mg", 0.9479, 0.8467, 0.9126], ["Y", 0.9402, 0.9329, 0.8018], ["Mg", 0.8633, 0.1812, 0.8043], ["Mg", 0.0345, 0.1775, 0.6386], ["Y", 0.1943, 0.8206, 0.6433], ["Mg", 0.7246, 0.436, 0.6383], ["Mg", 0.201, 0.0382, 0.5857], ["O", 0.5741, 0.9297, 0.7306], ["O", 0.9953, 0.1098, 0.7813], ["Y", 0.9362, 0.0581, 0.7163], ["O", 0.2712, 0.5177, 0.662], ["O", 0.9406, 0.5563, 0.4968], ["Mg", 0.5581, 0.5613, 0.7847], ["Y", 0.3383, 0.5687, 0.6046], ["O", 0.2331, 0.4899, 0.5524], ["Y", 0.2657, 0.1036, 0.6776], ["O", 0.2124, 0.7023, 0.5944], ["O", 0.4427, 0.3942, 0.6123], ["O", 0.0185, 0.7588, 0.8614], ["O", 0.1215, 0.0241, 0.6393], ["Mg", 0.3073, 0.4858, 0.9053], ["O", 0.2131, 0.5593, 0.9463], ["Y", 0.4344, 0.4339, 0.6809], ["O", 0.7718, 0.8229, 0.606], ["O", 0.6246, 0.4485, 0.9096], ["O", 0.0892, 0.4392, 0.709], ["O", 0.31, 0.4635, 0.7492], ["Y", 0.9339, 0.1319, 0.5323], ["O", 0.1737, 0.4963, 0.8646], ["Y", 0.737, 0.3873, 0.8254], ["O", 0.8003, 0.985, 0.7579], ["Mg", 0.2068, 0.5747, 0.7172], ["Y", 0.0481, 0.6065, 0.8992], ["Mg", 0.5226, 0.2435, 0.8027], ["O", 0.563, 0.1697, 0.7518], ["O", 0.6284, 0.6111, 0.4508], ["O", 0.9484, 0.5393, 0.8366], ["O", 0.8727, 0.8359, 0.9711], ["Y", 0.4344, 0.7961, 0.8382], ["Y", 0.76, 0.1688, 0.6354], ["O", 0.8639, 0.3446, 0.6488], ["Mg", 0.6756, 0.0668, 0.7313], ["Mg", 0.0379, 0.8833, 0.5186], ["Y", 0.1999, 0.8455, 0.7504], ["O", 0.6308, 0.8164, 0.8269], ["Mg", 0.1472, 0.8975, 0.8642], ["O", 0.6408, 0.075, 0.4724], ["O", 0.9491, 0.5393, 0.5826], ["O", 0.7362, 0.6008, 0.6373], ["O", 0.7754, 0.0287, 0.5411], ["Y", 0.2926, 0.7373, 0.9376], ["O", 0.2791, 0.307, 0.4957], ["Y", 0.8354, 0.4287, 0.5334], ["O", 0.3981, 0.1646, 0.9074], ["O", 0.9997, 0.774, 0.6457], ["Mg", 0.7057, 0.6011, 0.6991], ["Mg", 0.6773, 0.9293, 0.5733], ["O", 0.4704, 0.4878, 0.4928], ["Mg", 0.8782, 0.6747, 0.612], ["O", 0.2789, 0.7985, 0.8788], ["Y", 0.4253, 0.0346, 0.7551], ["Y", 0.9106, 0.3757, 0.7121], ["O", 0.9299, 0.9673, 0.483], ["O", 0.1689, 0.5776, 0.475], ["O", 0.2961, 0.2945, 0.6848], ["O", 0.9139, 0.1341, 0.601], ["Y", 0.1732, 0.1179, 0.8062], ["Mg", 0.4244, 0.2277, 0.6008], ["O", 0.4023, 0.7433, 0.4907], ["O", 0.4923, 0.6002, 0.5682], ["O", 0.6306, 0.2482, 0.8492], ["O", 0.3902, 0.1404, 0.8102], ["Y", 0.3666, 0.8686, 0.5362], ["Mg", 0.9645, 0.3874, 0.6051], ["O", 0.409, 0.0208, 0.4979], ["O", 0.5803, 0.3946, 0.7824], ["O", 0.078, 0.7524, 0.9462], ["Mg", 0.8377, 0.684, 0.5209], ["O", 0.4315, 0.6128, 0.917], ["O", 0.9054, 0.2842, 0.8514], ["Y", 0.9479, 0.7213, 0.713], ["O", 0.5481, 0.831, 0.5569], ["Y", 0.3043, 0.4641, 0.8164], ["Y", 0.1696, 0.3166, 0.553], ["Mg", 0.146, 0.0881, 0.92], ["Y", 0.6811, 0.951, 0.8724], ["O", 0.2602, 0.7319, 0.6974], ["O", 0.0272, 0.2021, 0.9425], ["O", 0.6857, 0.5888, 0.9711], ["O", 0.4882, 0.9559, 0.8811], ["O", 0.7724, 0.7682, 0.7034], ["O", 0.0577, 0.003, 0.5578], ["Mg", 0.4795, 0.9855, 0.6239], ["O", 0.6246, 0.8464, 0.959], ["Mg", 0.176, 0.3893, 0.6603], ["O", 0.7548, 0.0511, 0.927], ["Mg", 0.5245, 0.539, 0.8691], ["Mg", 0.6545, 0.1568, 0.5414], ["O", 0.825, 0.0449, 0.8415], ["O", 0.088, 0.1339, 0.4734], ["Y", 0.5977, 0.7007, 0.6106], ["O", 0.8637, 0.6078, 0.9129], ["Y", 0.9375, 0.9314, 0.608], ["O", 0.7731, 0.2587, 0.5069], ["Mg", 0.752, 0.7315, 0.9452], ["O", 0.3905, 0.8536, 0.9811], ["O", 0.6224, 0.0712, 0.5998], ["O", 0.3696, 0.8705, 0.7841], ["Y", 0.5674, 0.6785, 0.5102], ["Mg", 0.0373, 0.3937, 0.838], ["O", 0.4328, 0.6095, 0.8224], ["O", 0.2607, 0.0116, 0.9508], ["Mg", 0.5358, 0.5286, 0.9538], ["O", 0.4742, 0.63, 0.6552], ["O", 0.0437, 0.2067, 0.6971], ["Y", 0.5539, 0.4231, 0.5561], ["O", 0.126, 0.924, 0.8061], ["O", 0.1082, 0.674, 0.7571], ["O", 0.7113, 0.3571, 0.5847], ["O", 0.9565, 0.7677, 0.5519], ["Mg", 0.3028, 0.478, 0.497], ["O", 0.5593, 0.8543, 0.6489], ["O", 0.8722, 0.754, 0.7903], ["Y", 0.6942, 0.8176, 0.7623], ["Y", 0.5304, 0.285, 0.9027], ["O", 0.8596, 0.3839, 0.9719], ["O", 0.1811, 0.8023, 0.5119], ["O", 0.0244, 0.8965, 0.7295], ["O", 0.3296, 0.9398, 0.7012], ["O", 0.1609, 0.3182, 0.8054], ["O", 0.7355, 0.7906, 0.4928], ["O", 0.6283, 0.4221, 0.6894], ["O", 0.7132, 0.572, 0.5374], ["O", 0.8354, 0.0001, 0.6603], ["Mg", 0.725, 0.8744, 0.6625], ["Mg", 0.6585, 0.307, 0.7347], ["Y", 0.4524, 0.0279, 0.9432], ["O", 0.4252, 0.398, 0.9711], ["Y", 0.4584, 0.7793, 0.6998], ["Y", 0.8971, 0.1336, 0.8964], ["O", 0.3209, 0.9251, 0.5991], ["O", 0.7885, 0.8156, 0.8931], ["O", 0.1087, 0.3134, 0.6166], ["O", 0.282, 0.1743, 0.5682], ["Mg", 0.0182, 0.6675, 0.8062], ["O", 0.5086, 0.2417, 0.5458], ["Mg", 0.7742, 0.4818, 0.9316], ["O", 0.5827, 0.6679, 0.7396], ["O", 0.6674, 0.5608, 0.8341], ["O", 0.5595, 0.1817, 0.9632], ["Y", 0.1931, 0.3095, 0.7393]]}, "structure_after_r2scan": {"lattice_angstrom": [[11.782, 0.0, 0.0], [0.0, 11.782, 0.0], [0.0, 0.0, 33.168]], "sites_fractional": [["Ga", 0.0108, 0.0225, 0.4408], ["In", 0.2067, 0.2292, 0.4428], ["Ga", 0.0252, 0.5365, 0.4504], ["In", 0.2472, 0.7329, 0.4566], ["Ga", 0.4994, 0.0195, 0.4494], ["In", 0.725, 0.2165, 0.4472], ["Ga", 0.511, 0.5081, 0.4386], ["In", 0.7289, 0.7357, 0.4309], ["As", 0.0971, 0.3801, 0.402], ["As", 0.3787, 0.1342, 0.4026], ["As", 0.1228, 0.8713, 0.4051], ["As", 0.3731, 0.6244, 0.3996], ["As", 0.6144, 0.3615, 0.401], ["As", 0.8791, 0.1293, 0.398], ["As", 0.5916, 0.8789, 0.3984], ["As", 0.8993, 0.633, 0.3989], ["Ga", 0.9953, 0.2519, 0.3546], ["In", 0.2514, 0.9972, 0.3575], ["Ga", 0.0083, 0.7589, 0.355], ["In", 0.2444, 0.4949, 0.3564], ["Ga", 0.4964, 0.2479, 0.3549], ["In", 0.7438, 0.9955, 0.3561], ["Ga", 0.4903, 0.7434, 0.3547], ["In", 0.7529, 0.4971, 0.358], ["As", 0.1151, 0.125, 0.3108], ["As", 0.385, 0.375, 0.3108], ["As", 0.1151, 0.625, 0.3108], ["As", 0.385, 0.875, 0.3108], ["As", 0.6151, 0.125, 0.3108], ["As", 0.885, 0.375, 0.3108], ["As", 0.6151, 0.625, 0.3108], ["As", 0.885, 0.875, 0.3108], ["Ga", 0.0, 0.0, 0.2664], ["In", 0.25, 0.25, 0.2664], ["Ga", 0.0, 0.5, 0.2664], ["In", 0.25, 0.75, 0.2664], ["Ga", 0.5, 0.0, 0.2664], ["In", 0.75, 0.25, 0.2664], ["Ga", 0.5, 0.5, 0.2664], ["In", 0.75, 0.75, 0.2664], ["As", 0.1151, 0.375, 0.222], ["As", 0.385, 0.125, 0.222], ["As", 0.1151, 0.875, 0.222], ["As", 0.385, 0.625, 0.222], ["As", 0.6151, 0.375, 0.222], ["As", 0.885, 0.125, 0.222], ["As", 0.6151, 0.875, 0.222], ["As", 0.885, 0.625, 0.222], ["Ga", 0.0, 0.25, 0.1776], ["In", 0.25, 0.0, 0.1776], ["Ga", 0.0, 0.75, 0.1776], ["In", 0.25, 0.5, 0.1776], ["Ga", 0.5, 0.25, 0.1776], ["In", 0.75, 0.0, 0.1776], ["Ga", 0.5, 0.75, 0.1776], ["In", 0.75, 0.5, 0.1776], ["As", 0.1151, 0.125, 0.1332], ["As", 0.385, 0.375, 0.1332], ["As", 0.1151, 0.625, 0.1332], ["As", 0.385, 0.875, 0.1332], ["As", 0.6151, 0.125, 0.1332], ["As", 0.885, 0.375, 0.1332], ["As", 0.6151, 0.625, 0.1332], ["As", 0.885, 0.875, 0.1332], ["Ga", 0.9926, 0.0079, 0.0865], ["In", 0.243, 0.2528, 0.0874], ["Ga", 0.0091, 0.4961, 0.0877], ["In", 0.2569, 0.7413, 0.0876], ["Ga", 0.4987, 0.0071, 0.0908], ["In", 0.7586, 0.2358, 0.0869], ["Ga", 0.4994, 0.502, 0.0893], ["In", 0.7542, 0.7486, 0.0886], ["As", 0.1099, 0.3698, 0.0371], ["As", 0.3857, 0.1293, 0.0451], ["As", 0.1064, 0.8669, 0.0467], ["As", 0.4039, 0.6306, 0.0395], ["As", 0.6127, 0.3684, 0.0494], ["As", 0.8793, 0.118, 0.0338], ["As", 0.632, 0.9, 0.0495], ["As", 0.9058, 0.6328, 0.0449], ["Ga", 0.964, 0.2698, 0.9866], ["In", 0.2612, 0.974, 0.01], ["Ga", 0.9976, 0.7681, 0.9936], ["In", 0.2733, 0.4822, 0.0002], ["Ga", 0.4904, 0.2707, 0.0001], ["In", 0.7497, 0.9693, 0.9828], ["Ga", 0.5214, 0.7975, 0.0013], ["In", 0.7685, 0.4876, 0.0159], ["O", 0.9811, 0.3074, 0.5456], ["Mg", 0.3712, 0.0637, 0.8606], ["Y", 0.0942, 0.6303, 0.5467], ["O", 0.4098, 0.3998, 0.8685], ["O", 0.0129, 0.9837, 0.8979], ["Y", 0.8017, 0.6697, 0.8492], ["Mg", 0.376, 0.1731, 0.5167], ["O", 0.2456, 0.1137, 0.7454], ["O", 0.7621, 0.1764, 0.7032], ["O", 0.8569, 0.5411, 0.714], ["O", 0.2083, 0.0513, 0.8659], ["O", 0.4034, 0.1144, 0.6431], ["O", 0.8089, 0.3076, 0.77], ["Mg", 0.758, 0.9516, 0.4887], ["Mg", 0.9434, 0.8401, 0.9119], ["Y", 0.9355, 0.9243, 0.8017], ["Mg", 0.8616, 0.1748, 0.8043], ["Mg", 0.0317, 0.1671, 0.6372], ["Y", 0.1898, 0.8129, 0.6438], ["Mg", 0.7206, 0.4263, 0.6372], ["Mg", 0.1983, 0.0293, 0.5852], ["O", 0.5708, 0.9206, 0.73], ["O", 0.9913, 0.1011, 0.7806], ["Y", 0.9348, 0.0491, 0.7164], ["O", 0.2667, 0.5077, 0.6616], ["O", 0.9367, 0.5529, 0.4959], ["Mg", 0.5537, 0.5525, 0.7844], ["Y", 0.333, 0.5617, 0.6045], ["O", 0.229, 0.4828, 0.5517], ["Y", 0.2558, 0.0966, 0.6786], ["O", 0.2042, 0.6926, 0.5952], ["O", 0.4378, 0.3871, 0.6113], ["O", 0.0131, 0.7522, 0.8608], ["O", 0.1168, 0.0129, 0.6384], ["Mg", 0.3061, 0.4779, 0.9063], ["O", 0.2106, 0.5536, 0.9464], ["Y", 0.4302, 0.4265, 0.6804], ["O", 0.766, 0.8173, 0.6056], ["O", 0.6227, 0.4425, 0.9096], ["O", 0.0851, 0.4299, 0.709], ["O", 0.3053, 0.4564, 0.7501], ["Y", 0.9284, 0.1252, 0.5327], ["O", 0.1712, 0.4888, 0.8652], ["Y", 0.7349, 0.3805, 0.825], ["O", 0.7977, 0.9727, 0.7571], ["Mg", 0.2023, 0.5663, 0.717], ["Y", 0.0463, 0.6006, 0.899], ["Mg", 0.5213, 0.2341, 0.8022], ["O", 0.5608, 0.1602, 0.7513], ["O", 0.6252, 0.6072, 0.4502], ["O", 0.9451, 0.531, 0.8364], ["O", 0.8693, 0.8322, 0.9703], ["Y", 0.4309, 0.7878, 0.8379], ["Y", 0.7583, 0.1599, 0.6376], ["O", 0.86, 0.3358, 0.648], ["Mg", 0.674, 0.0574, 0.732], ["Mg", 0.0338, 0.8768, 0.5182], ["Y", 0.1957, 0.8365, 0.7503], ["O", 0.6268, 0.8089, 0.826], ["Mg", 0.1435, 0.889, 0.8638], ["O", 0.6435, 0.0646, 0.4656], ["O", 0.9441, 0.5299, 0.582], ["O", 0.7302, 0.5912, 0.6361], ["O", 0.7651, 0.0288, 0.5402], ["Y", 0.2912, 0.73, 0.9375], ["O", 0.2769, 0.302, 0.4945], ["Y", 0.8329, 0.4241, 0.5326], ["O", 0.3996, 0.1577, 0.9049], ["O", 0.9946, 0.7647, 0.6455], ["Mg", 0.7014, 0.5914, 0.6982], ["Mg", 0.6712, 0.9273, 0.5735], ["O", 0.4661, 0.484, 0.4921], ["Mg", 0.8729, 0.6652, 0.6119], ["O", 0.2739, 0.7887, 0.8787], ["Y", 0.4211, 0.0261, 0.7544], ["Y", 0.9066, 0.3664, 0.7117], ["O", 0.9254, 0.9639, 0.4826], ["O", 0.1665, 0.5719, 0.4741], ["O", 0.2934, 0.2867, 0.6855], ["O", 0.9084, 0.1268, 0.6006], ["Y", 0.1686, 0.1092, 0.8062], ["Mg", 0.4175, 0.2202, 0.6], ["O", 0.4006, 0.7413, 0.4893], ["O", 0.487, 0.5953, 0.5676], ["O", 0.6295, 0.2402, 0.8486], ["O", 0.3888, 0.1316, 0.8093], ["Y", 0.3662, 0.8665, 0.535], ["Mg", 0.9615, 0.3772, 0.6043], ["O", 0.4096, 0.0166, 0.4956], ["O", 0.578, 0.3859, 0.7819], ["O", 0.0758, 0.748, 0.9455], ["Mg", 0.8331, 0.68, 0.5205], ["O", 0.4296, 0.6065, 0.9174], ["O", 0.9018, 0.2764, 0.8515], ["Y", 0.943, 0.7126, 0.713], ["O", 0.5449, 0.8264, 0.556], ["Y", 0.3008, 0.456, 0.8172], ["Y", 0.1664, 0.3085, 0.5521], ["Mg", 0.1404, 0.083, 0.9195], ["Y", 0.6758, 0.9428, 0.8712], ["O", 0.2568, 0.7226, 0.6972], ["O", 0.0195, 0.1977, 0.9416], ["O", 0.684, 0.5827, 0.9709], ["O", 0.4836, 0.9458, 0.8806], ["O", 0.7676, 0.7582, 0.7024], ["O", 0.0528, 0.9965, 0.5574], ["Mg", 0.472, 0.9779, 0.6248], ["O", 0.62, 0.8361, 0.9594], ["Mg", 0.1716, 0.3785, 0.6605], ["O", 0.746, 0.0439, 0.926], ["Mg", 0.5223, 0.5323, 0.8692], ["Mg", 0.6569, 0.166, 0.5474], ["O", 0.8212, 0.0367, 0.8411], ["O", 0.088, 0.1281, 0.4721], ["Y", 0.5926, 0.6945, 0.6105], ["O", 0.8622, 0.602, 0.9127], ["Y", 0.9345, 0.9214, 0.6082], ["O", 0.7693, 0.2555, 0.506], ["Mg", 0.7485, 0.7254, 0.9453], ["O", 0.3851, 0.8524, 0.9804], ["O", 0.6191, 0.0673, 0.6024], ["O", 0.3663, 0.8616, 0.7836], ["Y", 0.5633, 0.6736, 0.5102], ["Mg", 0.0331, 0.3852, 0.8384], ["O", 0.4295, 0.6012, 0.8226], ["O", 0.2592, 0.0207, 0.9519], ["Mg", 0.5343, 0.5223, 0.9539], ["O", 0.4697, 0.6216, 0.6549], ["O", 0.045, 0.1949, 0.6953], ["Y", 0.5481, 0.418, 0.5557], ["O", 0.1215, 0.9157, 0.8058], ["O", 0.1035, 0.6658, 0.7568], ["O", 0.7054, 0.3442, 0.5831], ["O", 0.9521, 0.7612, 0.5517], ["Mg", 0.2985, 0.4724, 0.4963], ["O", 0.5537, 0.8467, 0.6489], ["O", 0.8688, 0.7444, 0.7893], ["Y", 0.6902, 0.8071, 0.7617], ["Y", 0.5299, 0.2788, 0.902], ["O", 0.855, 0.3798, 0.9724], ["O", 0.177, 0.7957, 0.5117], ["O", 0.0226, 0.8873, 0.7283], ["O", 0.3238, 0.9316, 0.7004], ["O", 0.157, 0.3098, 0.806], ["O", 0.7319, 0.7868, 0.4921], ["O", 0.6248, 0.41, 0.688], ["O", 0.71, 0.5667, 0.5369], ["O", 0.8334, 0.9913, 0.6604], ["Mg", 0.7203, 0.8674, 0.6625], ["Mg", 0.6557, 0.2984, 0.7346], ["Y", 0.4487, 0.0248, 0.9424], ["O", 0.4197, 0.3946, 0.9714], ["Y", 0.4537, 0.7703, 0.6999], ["Y", 0.89, 0.1262, 0.8962], ["O", 0.3169, 0.9147, 0.5976], ["O", 0.7833, 0.8084, 0.8927], ["O", 0.1065, 0.3037, 0.6156], ["O", 0.2782, 0.1649, 0.5658], ["Mg", 0.0144, 0.6585, 0.8058], ["O", 0.5047, 0.2367, 0.5451], ["Mg", 0.7722, 0.4767, 0.9317], ["O", 0.5785, 0.6578, 0.739], ["O", 0.6648, 0.5535, 0.8336], ["O", 0.5544, 0.1781, 0.9632], ["Y", 0.1906, 0.3035, 0.7401]]}, "definitions": "The barrier for holes is the channel's valence edge less the insulator's, and that for electrons is the insulator's conduction edge less the channel's. By our own rule, the glass's valence edge passes over one filled level for every 20 anions, which in oxides usually puts it 0.2 to 0.7 eV under the highest, and with nitrogen can put it further. Its conduction edge passes over up to as many empty levels that are spread over fewer than ten atoms.", "run_times": ["r²SCAN and HSE06 on the channel's crystal in our DFT code (8 atoms): 279 s on 16 vCPUs (AMD EPYC).", "melt, quench and vibrations of the glass with PET-MAD, 6 runs (108 atoms): 1,428 to 1,977 s each on 4 vCPUs (AMD EPYC).", "r²SCAN relaxation of the glass in our DFT code, 6 runs (108 atoms): 84 to 479 s each on 16 vCPUs (AMD EPYC, Intel Xeon).", "levels of the glass in our DFT code, once with HSE06 and twice with dielectric-dependent PBE0, 6 runs (108 atoms): 195 to 563 s each on 16 vCPUs (AMD EPYC, Intel Xeon).", "melt and quench of the insulator on the channel with PET-MAD, 10 runs (253 atoms): 1,013 to 1,316 s each on 16 vCPUs (AMD EPYC).", "r²SCAN relaxation of the stack in our DFT code, 10 runs (253 atoms): 282 to 669 s each on 16 vCPUs (AMD EPYC, Intel Xeon)."]}